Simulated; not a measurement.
{"formula": "ScHf2P2", "space_group": "P4/mbm", "property": "plasma frequency and Fermi velocity", "method": {"name": "r²SCAN", "program": "The DFT code and BoltzTraP2 26.3.1", "known_error": "In our tests on 28 metals, its plasma frequencies missed the measured ones by 13% in the median and were mostly too high, most of all in the magnets Fe and FeSn, at 1.7 and 2.6 times the measured."}, "notes": ["BoltzTraP2 interpolated the bands from 315 irreducible k-points. The sums over the Fermi surface are at 300 K, without spin–orbit coupling. The plasma frequency is Drude's, unscreened. All electrons are taken to have one mean free path λ, which isn't calculated. Correlations that make electrons heavier are left out."], "values": {"plasma_frequency_eV": 2.14, "rms_fermi_velocity_1e5_m_per_s": 2.78, "resistivity_times_mean_free_path_1e-16_ohm_m2": 31.5, "lowest_plasma_frequency_eV": 1.55, "highest_plasma_frequency_eV": 2.99, "resistivity_times_mean_free_path_along_best_axis_1e-16_ohm_m2": 16.4, "resistivity_times_mean_free_path_along_worst_axis_1e-16_ohm_m2": 58.4}, "structure": {"cell": {"a": 7.029, "c": 3.51}, "sites": [["Sc", "2a", 0, 0, 0], ["Hf", "4h", 0.1558, 0.6558, 0.5], ["P", "4g", 0.3579, 0.8579, 0]], "relaxed_in": "r²SCAN", "starting_structure": "a calculated one from the Alexandria database"}, "ground_state": {"method": "r²SCAN", "program": "dft", "energy_above_hull_meV_per_atom": 107, "magnetic_order": "none"}, "notes_on_the_results": {"notes": ["The plasma frequency is 1.55 eV in the ab plane and 2.99 along c, with a root mean square of 2.14. On their own k-mesh, these sums have 0.39 states per eV and atom at the Fermi level.", "The resistivity times λ is 58.4 × 10⁻¹⁶ Ω m² in the ab plane and 16.4 along c, with a harmonic mean of 31.5."]}, "run_times": {"this_property": ["r²SCAN single point with band energies (10 atoms, 252 k-points, bands at 60 k-points): 16 s on 4 vCPUs (AMD EPYC).", "r²SCAN single point with band energies, 4 runs (10 atoms, 252 k-points): from 11 s (bands at 130 k-points) to 16 s (bands at 320 k-points) on 16 vCPUs, summing to 53 s.", "BoltzTraP2, band interpolation and Boltzmann transport, 3 runs (10 atoms, 5 bands): from 4 s (130 irreducible k-points) to 6 s (315 irreducible k-points) on 4 vCPUs (AMD EPYC), summing to 15 s.", "Together these used 16 vCPU-minutes."]}}